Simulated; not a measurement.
{"formula": "CaCo6P4", "space_group": "P-6m2", "property": "magnetic moments under pressure", "method": {"name": "r²SCAN, from cells of slightly less and more volume with the shape and atoms relaxed, at 0 K", "program": "dft", "known_error": "In our tests of r²SCAN on three strongly magnetic metals, the net moment's fall with pressure was within 12% of the measured one in two of them, but three times too small in YFe₂, and in 29 crystals whose d ln m/d ln V was 1 or more, another meta-GGA found no magnetic order in half, and typically differed by a factor of two in the rest."}, "notes": ["The remaining notes are on the crystal's structure and ground state.", "r²SCAN puts the magnetic metals Cr, Fe and Co too low in energy beside many of their compounds, so one that has been made can seem unstable, most of all where that element is among its competing phases.", "r²SCAN can give a metal moments that are too large, or that the real one lacks, and can choose the wrong order."], "caution": "The crystal's structure or ground state is in some doubt; see the notes after the results.", "structure": {"cell": {"a": 6.513, "c": 3.479}, "sites": [["Ca", "1a", 0, 0, 0], ["Co", "3j", 0.5347, 0.4653, 0], ["Co", "3k", 0.2042, 0.7958, 0.5], ["P", "1c", "1/3", "2/3", 0], ["P", "3k", 0.8112, 0.1888, 0.5]], "relaxed_in": "r²SCAN", "starting_structure": "a calculated one from the Open Quantum Materials Database"}, "values": {"log_moment_slope_with_log_volume": 4.24, "hydrostatic_bulk_modulus_GPa": 189}, "ground_state": {"method": "r²SCAN", "program": "dft", "energy_above_hull_meV_per_atom": 35, "magnetic_order": "antiferromagnetic", "kind_of_order_is_decided_in_this_method": false}, "notes_on_the_results": {"notes": ["With 2% less and more volume (steps of 0.02 in ln V), and the shape and atoms relaxed, in the same magnetic order, the pressure changes by +3.95 and −3.60 GPa, which is a bulk modulus of 189 GPa. Each 1% of volume changes a by 0.34% and c by 0.32%.", "The integral of the spin density's size, which is 0.36 μB per atom, changes by −9.07% when squeezed and by +7.88% when stretched, so d ln m/d ln V is 4.24.", "The remaining notes are on the crystal's structure and ground state.", "The magnetic order is undecided, since the lowest states are too close to rank with confidence."]}, "run_times": {"this_property": ["r²SCAN relaxation in a fixed cell, 6 runs (22 atoms, 360 k-points, spin-polarised): from 57 s to 85 s (both of those: 3 steps) on 16 vCPUs (AMD EPYC), summing to 7.7 min."]}}